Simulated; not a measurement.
{"formula": "CaMg3Ge2", "space_group": "C2/m", "property": "electric field gradients and quadrupole couplings", "method": {"name": "r²SCAN", "program": "dft", "known_error": "In our tests on 74 crystals, 83 quadrupole couplings of various elements lay typically 10% from the measured ones, and within 25% four times in five, though small ones can be far off."}, "notes": ["The gradients are for atoms at rest. Vzz is the tensor's principal value of largest size. A coupling is the size of eQVzz/h, for the isotope's tabulated quadrupole moment Q (Stone, IAEA, INDC(NDS)-0833, 2021). A site's number counts its element's sites in the structure's order."], "caution": "Some of these results are doubtful; see the notes after them.", "structure": {"cell": {"a": 17.055, "b": 4.33, "c": 8.373, "beta": 119.51}, "sites": [["Ca", "4i", 0.1375, 0, 0.1993], ["Mg", "4i", 0.043, 0, 0.7085], ["Mg", "4i", 0.3195, 0, 0.0888], ["Mg", "4i", 0.3925, 0, 0.4897], ["Ge", "4i", 0.2093, 0, 0.7181], ["Ge", "4i", 0.4931, 0, 0.1469]], "relaxed_in": "r²SCAN", "starting_structure": "a calculated one from the Alexandria database"}, "values": {"sites": {"Ca": {"Vzz_1e21_V_per_m2": 2.57, "asymmetry": 0.14, "isotope": "43Ca", "quadrupole_coupling_size_MHz": 2.54, "highest_NQR_line_MHz": 0.543}, "Mg1": {"Vzz_1e21_V_per_m2": 1.25, "asymmetry": 0.15, "Vzz_axis": "at 81° to its shortest bond (to Ge)", "isotope": "25Mg", "quadrupole_coupling_size_MHz": 6.0, "highest_NQR_line_MHz": 1.79}, "Mg2": {"Vzz_1e21_V_per_m2": 0.41, "asymmetry": 0.69, "Vzz_axis": "along b", "isotope": "25Mg", "quadrupole_coupling_size_MHz": 1.97, "highest_NQR_line_MHz": 0.547}, "Mg3": {"Vzz_1e21_V_per_m2": 1.18, "asymmetry": 0.86, "Vzz_axis": "at 83° to its shortest bond (to Ge)", "isotope": "25Mg", "quadrupole_coupling_size_MHz": 5.7, "highest_NQR_line_MHz": 1.54}, "Ge1": {"Vzz_1e21_V_per_m2": 4.5, "asymmetry": 0.51, "isotope": "73Ge", "quadrupole_coupling_size_MHz": 21.3, "highest_NQR_line_MHz": 3.48}, "Ge2": {"Vzz_1e21_V_per_m2": 10.5, "asymmetry": 0.33, "isotope": "73Ge", "quadrupole_coupling_size_MHz": 49.8, "highest_NQR_line_MHz": 8.23}}}, "ground_state": {"method": "r²SCAN", "program": "dft", "energy_above_hull_meV_per_atom": 122, "magnetic_order": "none"}, "notes_on_the_results": {"notes": ["At Ca, Ge1 and Ge2, a coarser mesh of k-points may change the gradient by up to a quarter, or by 0.04 × 10²¹ V/m² where it is small.", "Where the asymmetry is near 1, Vzz's sign and axis say little."]}, "run_times": {"this_property": ["r²SCAN single point with electric field gradients, 2 runs (12 atoms): 18 s (384 k-points) and 28 s (864 k-points) on 16 vCPUs (Intel Xeon)."]}}